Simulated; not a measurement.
{"formula": "Ca2Au5Si3", "space_group": "Cmc2_1", "property": "plasma frequency and Fermi velocity", "method": {"name": "r²SCAN", "program": "The DFT code and BoltzTraP2 26.3.1", "known_error": "In our tests on 28 metals, its plasma frequencies missed the measured ones by 13% in the median and were mostly too high, most of all in the magnets Fe and FeSn, at 1.7 and 2.6 times the measured."}, "notes": ["BoltzTraP2 interpolated the bands from 704 irreducible k-points. The sums over the Fermi surface are at 300 K, without spin–orbit coupling. The plasma frequency is Drude's, unscreened. All electrons are taken to have one mean free path λ, which isn't calculated. Correlations that make electrons heavier are left out."], "structure": {"cell": {"a": 4.384, "b": 24.742, "c": 7.059}, "sites": [["Ca", "4a", 0, 0.019, 0], ["Ca", "4a", 0, 0.3236, 0.0206], ["Au", "4a", 0, 0.1011, 0.3287], ["Au", "4a", 0, 0.1803, 0.8805], ["Au", "4a", 0, 0.2233, 0.2517], ["Au", "4a", 0, 0.3793, 0.5535], ["Au", "4a", 0, 0.4483, 0.2017], ["Si", "4a", 0, 0.1009, 0.6792], ["Si", "4a", 0, 0.2764, 0.544], ["Si", "4a", 0, 0.4509, 0.8005]], "relaxed_in": "r²SCAN", "starting_structure": "a calculated one from the Alexandria database"}, "values": {"plasma_frequency_eV": 3.35, "rms_fermi_velocity_1e5_m_per_s": 4.98, "resistivity_times_mean_free_path_1e-16_ohm_m2": 22.9, "lowest_plasma_frequency_eV": 2.35, "highest_plasma_frequency_eV": 4.5, "resistivity_times_mean_free_path_along_best_axis_1e-16_ohm_m2": 12.9, "resistivity_times_mean_free_path_along_worst_axis_1e-16_ohm_m2": 47.0}, "ground_state": {"method": "r²SCAN", "program": "dft", "energy_above_hull_meV_per_atom": 77, "magnetic_order": "none"}, "notes_on_the_results": {"notes": ["The plasma frequency is 4.50 eV along a, 2.80 along c and 2.35 along b, with a root mean square of 3.35. On their own k-mesh, these sums have 0.33 states per eV and atom at the Fermi level.", "The resistivity times λ is 12.9 × 10⁻¹⁶ Ω m² along a, 31.3 along c and 47.0 along b, with a harmonic mean of 22.9."]}, "run_times": {"this_property": ["r²SCAN single point with band energies, 7 runs (20 atoms, 120 k-points): from 34 s (bands at 62 k-points) to 3.6 min (bands at 704 k-points) on 16 vCPUs (Intel Xeon), summing to 15 min.", "BoltzTraP2, band interpolation and Boltzmann transport, 4 runs (20 atoms, 11 bands): from 3 s (62 irreducible k-points) to 9 s (704 irreducible k-points) on 4 vCPUs (Intel Xeon), summing to 21 s.", "Together these used 3.9 vCPU-hours."]}}